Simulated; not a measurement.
{"formula": "Ba8GaSn2", "space_group": "C2/m", "property": "orbital make-up of the electronic states", "method": {"name": "r²SCAN, with Löwdin's projections of the states", "program": "our DFT code", "known_error": "In our tests on 61 crystals, our DFT code and VASP agreed within 0.05 eV on a centre and 1 point on a share nine times in ten, but another choice of orbitals often changes a share by 10 to 60% of itself, and typically moves a centre by 0.1 eV, or by 0.3 for an early metal's d and 0.7 for a metal's p."}, "notes": ["Our DFT code projects the states on free atoms' orbitals, made orthogonal by Löwdin's method, and our own script averages over energy, so counts and shares are approximate.", "The values leave out spin–orbit coupling."], "caution": "The crystal's structure or ground state is in some doubt; see the notes after the results.", "values": {"filled_shells": null, "shares_at_the_fermi_level_percent": null}, "structure": {"cell": {"a": 21.67, "b": 5.911, "c": 8.092, "beta": 103.97}, "sites": [["Ba", "4i", 0.0925, 0, 0.4372], ["Ba", "4i", 0.1585, 0, 0.9542], ["Ba", "4i", 0.2902, 0, 0.6962], ["Ba", "4i", 0.4699, 0, 0.1993], ["Ga", "2a", 0, 0, 0], ["Sn", "4i", 0.3087, 0, 0.2786]], "relaxed_in": "r²SCAN", "starting_structure": "a calculated one from the Alexandria database"}, "ground_state": {"method": "r²SCAN", "program": "our DFT code", "energy_above_hull_meV_per_atom": 33, "magnetic_order": "antiferromagnetic"}, "notes_on_the_results": {"notes": ["A run for this analysis departs from the ground state's: a moment differs by 0.31 μB. So one of the two isn't converged, or they are in different states. For that reason its figures, which follow, don't count as the crystal's values. Filled states per atom, of the shells that this analysis covers, with their centre, and in brackets their mean energies around the 10% and the 90% mark: Ba 5p, 6.0 electrons at −14.57 eV (−14.90 to −14.21); Ga 4s, 1.7 electrons at −5.48 eV (−5.59 to −4.65); Ga 4p, 3.4 electrons at −0.85 eV (−3.02 to −0.29); Sn 5s, 1.7 electrons at −6.73 eV (−6.87 to −6.37); Sn 5p, 4.3 electrons at −1.40 eV (−2.08 to −0.76). Energies are from the Fermi level, and states are counted down to −17 eV. A shell may have gaps between its marks, and a little weight in a distant band can pull either one far out.", "A run for this analysis departs from the ground state's: a moment differs by 0.31 μB. So one of the two isn't converged, or they are in different states. For that reason its figures, which follow, don't count as the crystal's values. States at the Fermi level, per eV and per atom of each element: Ba 5d 0.309, Ga 4s 0.018, Ga 4p 0.223, Sn 5s 0.008 and Sn 5p 0.099. So the states there are 72% Ba 5d, 1% Ga 4s, 6% Ga 4p, 6% Sn 5p and 15% in other orbitals. The d shell of Ba is wide enough to take in part of its neighbours' states, so its share can be too high. All the states, of both spins, per eV and atom: 0.313 at the Fermi level. Below it they average 0.796 over 0.3 eV and 0.887 over 1.5 eV, and above it 0.755 and 1.231. Averaged over about 0.1 eV, the curve that gives those means has 0.834 at its own Fermi level, so the figures at the Fermi level depend much on how the states are smeared and sampled. Within 1.5 eV of the Fermi level, and averaged over about 0.1 eV, that density is highest (1.55) at +1.35 eV. It is lowest (0.44) at −0.35 eV.", "The remaining notes are on the crystal's structure and ground state.", "DFT often gives a metal weak moments that the real one lacks, so this one's may not be real."]}, "run_times": {"this_property": ["Our DFT code, r²SCAN single point with density of states, 4 runs (22 atoms, 90 k-points, 352-point k-mesh for the density of states, spin-polarised): 15 to 19 min each on 16 vCPUs (AMD EPYC), summing to 67 min.", "Our DFT code, r²SCAN single point with density of states, 4 runs (22 atoms, 189 k-points, 352-point k-mesh for the density of states, spin-polarised): 13 to 34 min each on 32 vCPUs (Intel Xeon), summing to 1.7 h.", "Together these used 72 vCPU-hours.", "Of these, the runs added for the analysis of the shells (methods run: r²SCAN) used 38 vCPU-hours.", "Of these, the runs added for the analysis of the Fermi level (methods run: r²SCAN) used 34 vCPU-hours.", "A calculation may also rest on runs that weren't added for it."]}}